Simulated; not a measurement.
{"formula": "Y2MgCu2", "space_group": "Immm", "property": "relaxed structure and formation energy", "method": {"name": "r²SCAN", "program": "dft", "known_error": "On alloys and other crystals with few anions or none in our tests, it missed measured formation enthalpies by 0.05 eV per atom and volumes by 1.5% on average. Its competing phases and elements may have used any of our builds. Put on one zero, their energies agreed within 0.13 meV per atom in nine of ten, but about one magnetic run in fifty ended in another state."}, "notes": ["A learned potential took the relaxation's first steps, and DFT finished it. No distortion of lower symmetry was looked for, except any that an order of spins or orbitals brings, so the crystal may be unstable against one.", "The hull is built from a list of measured and predicted phases of these elements, in the same method. Most of those were relaxed by a learned potential and then loosely by DFT, which in a few left the potential's cell as it was.", "In our tests the cohesive energies of 22 transition metals missed by 0.4 eV per atom on average, and a compound carries its elements' errors in proportion.", "The states at the Fermi level are averaged over about 0.1 eV.", "The formation energy is relative to hcp Y (ferromagnetic in r²SCAN, unlike the real metal; the moments lower that metal by about 40 meV per Y atom), hcp Mg and fcc Cu."], "structure": {"cell": {"a": 4.473, "b": 5.889, "c": 8.12}, "sites": [["Y", "4i", 0, 0, 0.2903], ["Mg", "2b", 0, 0.5, 0.5], ["Cu", "4g", 0, 0.2954, 0]], "relaxed_in": "r²SCAN", "before_relaxation": {"source": "a calculated one from the Alexandria database", "space_group": "Immm", "cell": {"a": 4.447, "b": 5.91, "c": 8.228}, "sites": [["Y", "4i", 0, 0, 0.2918], ["Mg", "2b", 0, 0.5, 0.5], ["Cu", "4g", 0, 0.2914, 0]]}}, "values": {"formation_energy_eV_per_atom": -0.196, "energy_above_hull_meV_per_atom": 35, "cohesive_energy_eV_per_atom": 3.74, "band_gap_eV": 0.0, "states_at_fermi_level_per_eV_per_atom": 0.64, "unenhanced_sommerfeld_coefficient_mJ_per_K2_per_mol_of_atoms": 1.51, "density_g_per_cm3": 5.11, "volume_Å3_per_atom": 21.39, "magnetic_order": "none", "dimensions_of_bonding": 3, "is_polar": false, "nearest_neighbours_Å": {"Cu–Cu": 2.41, "Mg–Cu": 2.83, "Y–Cu": 2.93}, "neighbours": {"Y": "6 Cu (2 at 2.93 and 4 at 3.06 Å), 4 Mg (2 at 3.25 and 2 at 3.40 Å) and 1 Y at 3.41 Å", "Mg": "4 Cu at 2.83 Å and 8 Y (4 at 3.25 and 4 at 3.40 Å)", "Cu": "1 Cu at 2.41 Å, 2 Mg at 2.83 Å and 6 Y (2 at 2.93 and 4 at 3.06 Å)"}, "lowest_mixture_of_other_formulas": [{"formula": "YMgCu", "space_group": "P-62m", "share_of_atoms": 0.6, "formation_energy_eV_per_atom": -0.203, "structure_is_from": "the Materials Project"}, {"formula": "YCu", "space_group": "Pnma", "share_of_atoms": 0.4, "formation_energy_eV_per_atom": -0.242, "structure_is_from": "the Materials Project"}], "energy_above_that_mixture_meV_per_atom": 23}, "measured": ["Measured on Y2MgCu2 (P4/mbm): volume 21.76 Å³/atom (diffraction)."], "notes_on_the_results": {"notes": ["The crystal lies 35 meV per atom above another structure of this formula, a measured one (COD 7222594) in space group P4/mbm. That structure has a formation energy of −0.232 eV per atom and 21.6 Å³ per atom, and is listed with 10 atoms in its primitive cell. On its own mesh of k-points, that structure's gap is zero in r²SCAN.", "No lower state came from starting with parallel or opposed spins."]}, "run_times": {"relaxation_and_ground_state": ["The learned potential PET-MAD, first guess at the structure, which DFT may not use (5 atoms): 12 s on 4 vCPUs (AMD EPYC).", "r²SCAN single point, 9 runs: from 6 s (5 atoms, 75 k-points, spin-polarised) to 27 s (10 atoms, 180 k-points, spin-polarised, light settings) on 4 vCPUs (Intel Xeon), summing to 2.1 min.", "r²SCAN single point, 2 runs (10 atoms, 180 k-points, spin-polarised, light settings): 11 to 12 s each on 16 vCPUs (Intel Xeon).", "r²SCAN relaxation (5 atoms, 432 k-points, 5 steps): 14 s on 4 vCPUs (Intel Xeon).", "r²SCAN single point with band energies (5 atoms, 576 k-points, bands at 348 k-points): 9 s on 16 vCPUs (Intel Xeon).", "Together these used 19 vCPU-minutes."]}}